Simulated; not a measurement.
{"formula": "GdCu6", "space_group": "Pnma", "property": "orbital make-up of the electronic states", "method": {"name": "r²SCAN, with Löwdin's projections of the states", "program": "our DFT code", "known_error": "In our tests on 61 crystals, our DFT code and VASP agreed within 0.05 eV on a centre and 1 point on a share nine times in ten, but another choice of orbitals often changes a share by 10 to 60% of itself, and typically moves a centre by 0.1 eV, or by 0.3 for an early metal's d and 0.7 for a metal's p."}, "notes": ["Our DFT code projects the states on free atoms' orbitals, made orthogonal by Löwdin's method, and our own script averages over energy, so counts and shares are approximate.", "A shell's centre is the mean energy of the middle 80% of its filled states, over all its element's atoms, and its marks are the means around their 10% and 90% points. Its count includes its share of the bonds, so a formally empty shell has one too.", "r²SCAN puts Gd's filled 4f states about 3 eV too high, and its empty ones too low.", "Energies are from the Fermi level, and states are counted down to −12 eV, or −17 for Gd 5d. A shell may have gaps between its marks, so its centre is a mean and needn't be a level. Weight in a distant band can pull a mark far out, and the centre too.", "Densities of states are of both spins, and are converged to about 5%, except beside narrow peaks and in dips. Those at the Fermi level are averaged over about 0.1 eV, so beside a steep edge they take in its tail.", "The d shell of Gd is wide enough to take in part of the neighbours' states, so its weight in the filled states and at the Fermi level can be too high.", "These states are calculated without spin–orbit coupling, which would split Gd 4f.", "The remaining notes are on the crystal's structure and ground state.", "r²SCAN can choose the wrong magnetic order in a metal."], "caution": "Some of these results are doubtful; see the notes after them.", "structure": {"cell": {"a": 7.963, "b": 4.965, "c": 9.99}, "sites": [["Gd", "4c", 0.2406, 0.25, 0.0645], ["Cu", "4c", 0.0975, 0.25, 0.5162], ["Cu", "4c", 0.183, 0.25, 0.7542], ["Cu", "4c", 0.3538, 0.25, 0.3573], ["Cu", "4c", 0.4397, 0.25, 0.5945], ["Cu", "8d", 0.0656, 0.0053, 0.3083]], "relaxed_in": "r²SCAN", "starting_structure": "a calculated one from the Materials Project"}, "values": {"filled_shells": {"Gd 5d": {"electrons_per_atom": 2.5, "centre_eV": -2.83, "lower_mark_eV": -5.5, "upper_mark_eV": -0.3}, "Gd 4f": {"electrons_per_atom": 7.1, "centre_eV": -5.25, "lower_mark_eV": -5.3, "upper_mark_eV": -5.1}, "Cu 3d": {"electrons_per_atom": 9.8, "centre_eV": -3.09, "lower_mark_eV": -4.4, "upper_mark_eV": -2.0}}, "states_at_the_fermi_level_per_eV_per_atom": 0.39, "mean_states_per_eV_per_atom_in_ranges_from_the_fermi_level": {"−1.5 to 0 eV": 0.42, "−0.3 to 0 eV": 0.41, "0 to 0.3 eV": 0.37, "0 to 1.5 eV": 0.4}, "shares_at_the_fermi_level_percent": {"Gd 5d": 29, "Cu 3d": 21, "Gd 4f": 2, "the rest": 49}, "states_at_the_fermi_level_per_eV_per_atom_of_its_element": {"Gd 5d": 0.79, "Gd 4f": 0.045, "Cu 3d": 0.094}}, "ground_state": {"method": "r²SCAN", "program": "our DFT code", "energy_above_hull_meV_per_atom": 15, "magnetic_order": "antiferromagnetic", "kind_of_order_is_decided_in_this_method": false}, "notes_on_the_results": {"notes": ["Within 1.5 eV of the Fermi level the density of states, per eV and atom and averaged over about 0.1 eV, is highest (0.57) at −1.35 eV. Within 1.5 eV of the Fermi level it is lowest (0.35) at +1.20 eV.", "The rest of the states lies in shells that aren't named, such as most elements' outer s, or in no orbital, as between the atoms. At the Fermi level it is so large that the named shells are a poor description. Most metals' empty p shells aren't projected on, so their neighbours' counts and shares take in part of that weight.", "The remaining notes are on the crystal's structure and ground state.", "The magnetic order is undecided, since the lowest states are too close to rank with confidence."]}, "run_times": {"this_property": ["Our DFT code, r²SCAN single point with density of states (56 atoms, 63 k-points, 468-point k-mesh for the density of states, spin-polarised): 57 min on 16 vCPUs (Intel Xeon)."]}}